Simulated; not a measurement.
{"material": "amorphous SiO₂/largely crystalline HfO₂ with an oxide layer of 50% La and 50% Nb", "family": "dipole layers between amorphous silica and largely crystalline hafnia", "design": {"dopant": "La", "codopant": "Nb", "share": 50}, "added_cations_1e14_per_cm2": {"La": 3.63, "Nb": 3.63}, "method": "Learned potentials made this structure. NEP89 quenched the two films, and PET-MAD relaxed them, and then, with every mass set to 25 u, melted the middle of the stack at 5000 K, held it at 3200 K for 4.5 ps, cooled it to 1400 K in 9 ps and then to 100 K, and relaxed it. r²SCAN at 500 eV (PAW, Γ point, dipole correction) then relaxed it for up to 12 steps, towards 0.12 eV/Å. Atoms tagged 0 stayed where the potentials put them, and those tagged 2 moved as one body. The undoped stacks' and crystalline oxides' values were calculated beforehand in the DFT code, with the same PAW files. A threshold shift is the vacuum step of a blank, which is the same stack with a layer of HfO₂, less this stack's.", "check_against_measurements": "This method missed its check: for six elements, differences between mean shifts were 0.32 V off, where 0.25 was allowed and predicting no change gives 0.44. That supports a large change's direction, and not its size. The other quantities are unchecked. No measured shift was compared for Nb.", "limits": "There is no silicon channel, gate metal or fixed charge, and the layer was put at the interface by hand. The potentials have no explicit long-range electrostatics. PET-MAD's energies favour large dipoles more than r²SCAN's do, so it probably exaggerates differences between layers. The slab's free faces can set its gap. The melt's height is fixed by an assumed volume for each oxide, which the added thickness mostly repeats.", "note": "This is one small glass. Its step scatters from glass to glass by 0.6 to 1.2 V, depending on the layer, so only the mean of many is a prediction. A state's shares are as the DFT code divides it among the atoms, and another division would give other shares.", "zero_of_the_shifts": "The blank only adds HfO₂ to HfO₂, which should shift nothing, yet its vacuum step lies 0.26 ± 0.05 V from that of the stack with no layer, for an unknown cause. So the zero of these shifts is unsure by about that much, and those from the blank were mostly more negative than the measured ones.", "threshold_shift_of_all_cells_V": {"mean": -0.347, "standard_error": 0.067, "cells": 127, "mean_from_the_stack_with_no_layer": -0.077}, "r2SCAN": {"vacuum_step_hafnia_less_silica_eV": -0.797, "slab_gap_eV": 3.598, "highest_filled_state_shares": {"O": 0.95, "Si": 0.0, "Hf": 0.04, "La": 0.01, "Nb": 0.0}, "lowest_empty_state_shares": {"O": 0.35, "Si": 0.01, "Hf": 0.01, "La": 0.09, "Nb": 0.55}, "threshold_shift_V": -0.664, "largest_force_left_eV_per_angstrom": 0.06, "dopants": {"La": {"effective_coordination_number": 5.39, "oxygen_bond_angstrom": 2.412, "share_of_its_oxygens_on_Si": 0.27, "share_of_its_oxygens_on_Hf": 0.45}, "Nb": {"effective_coordination_number": 4.31, "oxygen_bond_angstrom": 1.903, "share_of_its_oxygens_on_Si": 0.26, "share_of_its_oxygens_on_Hf": 0.37}}, "Si_O_Si_bridges": 44, "oxygens_on_one_Si": 8, "O_O_bonds": 0}, "structure_from_the_learned_potentials": {"cell_angstrom": [10.5, 10.5, 30.0], "elements": "O Si O O O O O O O O O O O Si Si Si O O Si Si O O O O Si Si O Si Si O Si O Si O O O O Si O Si Si O O O Si O O O O O Si O O O O O O O Si O Si O Si O O Si Si Si Si O O O Hf O O Hf Hf O O O O O O O O O O O O Hf O O O Hf O Hf O O O O O O Hf O Hf O O Hf Hf Hf O O Hf O O O Hf Hf O O O O Hf O Hf Hf O Hf O Hf O Hf O O Hf Hf O O O Hf O O O Hf O O La La Nb Nb O O O La O O O O O Nb O O O O O Nb O La", "tags": "011001110001000011001101111100011001001110000010100101100001111000110011111211222221112122211112112122211122112122221122112121221122211222111212111111111111111111111111", "positions_angstrom": [[9.02, 7.674, 6.229], [8.49, 8.589, 12.454], [3.538, 8.047, 10.82], [6.569, 7.898, 8.839], [5.704, 0.952, 7.88], [2.602, 5.989, 13.086], [7.933, 5.039, 11.96], [2.58, 1.53, 10.116], [7.184, 9.766, 6.291], [5.627, 4.313, 5.663], [6.888, 3.154, 7.547], [0.016, 5.528, 12.622], [9.786, 10.264, 6.188], [10.114, 6.482, 6.567], [3.222, 9.884, 6.509], [6.782, 3.162, 5.919], [9.813, 9.471, 12.826], [5.982, 6.387, 13.233], [4.653, 4.762, 6.928], [9.652, 3.538, 6.203], [5.808, 6.078, 10.603], [1.113, 7.872, 13.698], [3.261, 10.345, 8.061], [5.652, 2.719, 9.933], [6.38, 5.481, 12.002], [2.157, 7.901, 9.937], [1.68, 9.442, 9.78], [0.305, 9.27, 14.102], [9.175, 4.836, 8.825], [6.327, 1.685, 5.429], [5.993, 0.391, 6.356], [7.173, 10.259, 10.129], [2.71, 1.331, 11.723], [0.166, 2.249, 6.062], [3.303, 5.57, 6.504], [9.286, 1.588, 15.146], [5.41, 5.811, 7.894], [2.508, 6.942, 6.921], [3.9, 8.479, 13.501], [5.544, 2.617, 11.525], [7.736, 8.856, 9.528], [2.224, 7.022, 8.513], [3.272, 8.268, 6.428], [9.987, 6.098, 8.159], [8.67, 9.215, 6.719], [1.891, 0.118, 5.888], [8.425, 8.154, 10.859], [4.352, 3.371, 7.765], [6.665, 1.572, 12.0], [10.084, 5.055, 5.756], [0.534, 0.724, 6.591], [9.794, 4.406, 10.272], [1.067, 7.062, 6.209], [2.653, 10.285, 12.11], [5.543, 4.068, 12.212], [8.748, 9.251, 8.341], [8.274, 3.358, 5.347], [9.363, 3.619, 7.786], [5.638, 2.512, 8.354], [4.117, 2.079, 12.086], [6.556, 0.002, 11.603], [5.048, 10.001, 11.544], [9.461, 4.531, 11.861], [4.597, 10.316, 5.789], [0.81, 0.624, 8.22], [6.348, 6.304, 9.094], [1.207, 6.64, 12.558], [3.801, 9.107, 12.042], [2.168, 0.381, 9.11], [7.698, 5.417, 9.089], [7.297, 9.653, 12.733], [1.173, 7.149, 11.013], [0.537, 2.115, 19.39], [5.445, 8.572, 18.941], [7.317, 8.835, 21.053], [1.938, 0.861, 24.22], [3.732, 2.748, 19.4], [7.436, 6.133, 20.38], [3.688, 7.26, 24.652], [3.687, 10.067, 24.592], [7.186, 10.068, 24.6], [7.189, 2.01, 24.65], [3.688, 4.817, 24.598], [8.946, 1.456, 19.01], [1.869, 3.928, 19.255], [1.923, 7.79, 19.786], [8.928, 4.864, 22.644], [5.194, 6.838, 15.601], [8.937, 7.585, 22.836], [8.937, 0.863, 24.222], [5.436, 10.112, 22.639], [8.742, 9.038, 18.934], [8.376, 7.4, 13.499], [5.505, 9.928, 20.36], [0.211, 0.805, 20.956], [1.938, 6.112, 24.224], [5.138, 1.252, 19.242], [3.493, 2.896, 17.332], [8.927, 10.112, 22.638], [0.625, 0.085, 18.532], [7.186, 4.819, 24.606], [5.437, 4.863, 22.643], [5.439, 0.862, 24.224], [4.043, 6.387, 20.254], [5.569, 5.155, 20.576], [3.04, 9.769, 18.609], [3.688, 2.008, 24.65], [0.189, 3.448, 23.124], [8.944, 4.598, 20.485], [2.017, 5.831, 20.259], [1.936, 4.859, 22.642], [10.47, 3.426, 20.936], [3.69, 8.697, 23.121], [1.939, 2.333, 22.833], [5.438, 7.584, 22.839], [1.935, 10.108, 22.637], [3.604, 7.882, 18.529], [8.834, 7.631, 20.3], [0.186, 10.067, 24.59], [0.189, 7.26, 24.65], [7.171, 3.569, 21.008], [10.378, 8.807, 21.006], [0.188, 8.696, 23.12], [5.537, 3.89, 19.003], [7.188, 3.453, 23.127], [1.761, 9.883, 20.304], [7.189, 7.261, 24.653], [3.689, 3.448, 23.124], [10.282, 6.125, 20.21], [7.027, 2.336, 19.263], [0.19, 2.008, 24.649], [8.937, 6.114, 24.227], [5.44, 2.335, 22.838], [3.708, 9.286, 21.04], [8.97, 0.002, 20.514], [5.439, 6.113, 24.228], [8.938, 2.336, 22.836], [0.187, 4.818, 24.595], [7.119, 0.828, 20.636], [3.419, 7.144, 14.921], [3.894, 3.831, 21.041], [1.938, 7.582, 22.835], [8.435, 3.918, 18.702], [7.188, 8.702, 23.124], [5.086, 3.122, 14.965], [0.983, 3.241, 14.838], [3.188, 3.845, 13.778], [8.609, 10.129, 16.855], [1.762, 4.508, 17.185], [0.092, 2.002, 13.884], [2.586, 5.941, 18.234], [1.684, 2.262, 12.508], [2.912, 8.172, 16.528], [9.011, 3.702, 16.488], [7.396, 8.52, 15.869], [4.336, 0.571, 15.985], [2.776, 5.206, 15.66], [7.804, 5.517, 15.649], [0.19, 5.297, 16.906], [5.06, 2.124, 16.464], [2.41, 1.407, 19.963], [9.576, 3.093, 12.64], [0.681, 2.753, 17.402], [6.882, 1.953, 17.154], [10.365, 9.184, 15.652], [7.011, 6.97, 14.922], [1.052, 0.254, 14.171], [2.021, 10.457, 16.72]]}, "structure_after_r2SCAN": {"cell_angstrom": [10.5, 10.5, 30.0], "elements": "O Si O O O O O O O O O O O Si Si Si O O Si Si O O O O Si Si O Si Si O Si O Si O O O O Si O Si Si O O O Si O O O O O Si O O O O O O O Si O Si O Si O O Si Si Si Si O O O Hf O O Hf Hf O O O O O O O O O O O O Hf O O O Hf O Hf O O O O O O Hf O Hf O O Hf Hf Hf O O Hf O O O Hf Hf O O O O Hf O Hf Hf O Hf O Hf O Hf O O Hf Hf O O O Hf O O O Hf O O La La Nb Nb O O O La O O O O O Nb O O O O O Nb O La", "tags": "011001110001000011001101111100011001001110000010100101100001111000110011111211222221112122211112112122211122112122221122112121221122211222111212111111111111111111111111", "positions_angstrom": [[9.02, 7.674, 6.229], [8.392, 8.498, 12.44], [3.508, 8.035, 10.793], [6.569, 7.898, 8.839], [5.704, 0.952, 7.88], [2.567, 6.03, 12.944], [7.886, 5.056, 11.944], [2.596, 1.546, 10.084], [7.184, 9.766, 6.291], [5.627, 4.313, 5.663], [6.888, 3.154, 7.547], [-0.05, 5.599, 12.584], [9.786, 10.264, 6.188], [10.114, 6.482, 6.567], [3.222, 9.884, 6.509], [6.782, 3.162, 5.919], [9.731, 9.379, 12.725], [5.856, 6.371, 13.196], [4.653, 4.762, 6.928], [9.652, 3.538, 6.203], [5.768, 6.048, 10.577], [1.092, 7.892, 13.627], [3.261, 10.345, 8.061], [5.651, 2.687, 9.935], [6.325, 5.469, 11.99], [2.136, 7.911, 9.915], [1.665, 9.452, 9.766], [0.216, 9.252, 14.004], [9.175, 4.836, 8.825], [6.327, 1.685, 5.429], [5.993, 0.391, 6.356], [7.206, 10.254, 10.133], [2.698, 1.333, 11.692], [0.166, 2.249, 6.062], [3.303, 5.57, 6.504], [9.228, 1.58, 15.008], [5.41, 5.811, 7.894], [2.508, 6.942, 6.921], [3.906, 8.489, 13.448], [5.538, 2.582, 11.531], [7.734, 8.844, 9.527], [2.224, 7.022, 8.513], [3.272, 8.268, 6.428], [9.987, 6.098, 8.159], [8.67, 9.215, 6.719], [1.891, 0.118, 5.888], [8.358, 8.075, 10.841], [4.352, 3.371, 7.765], [6.649, 1.534, 12.02], [10.084, 5.055, 5.756], [0.534, 0.724, 6.591], [9.78, 4.406, 10.271], [1.067, 7.062, 6.209], [2.64, 10.286, 12.069], [5.535, 4.033, 12.204], [8.748, 9.251, 8.341], [8.274, 3.358, 5.347], [9.363, 3.619, 7.786], [5.638, 2.512, 8.354], [4.103, 2.058, 12.078], [6.533, -0.028, 11.586], [5.02, 10.002, 11.441], [9.417, 4.572, 11.851], [4.597, 10.316, 5.789], [0.81, 0.624, 8.22], [6.348, 6.304, 9.094], [1.16, 6.674, 12.477], [3.791, 9.11, 11.996], [2.168, 0.381, 9.11], [7.698, 5.417, 9.089], [7.205, 9.572, 12.717], [1.101, 7.175, 10.938], [0.076, 2.144, 19.237], [4.988, 8.535, 18.817], [6.825, 8.868, 20.885], [1.449, 0.911, 24.048], [3.265, 2.742, 19.203], [6.945, 6.138, 20.203], [3.198, 7.31, 24.48], [3.198, 10.117, 24.42], [6.697, 10.118, 24.428], [6.7, 2.06, 24.478], [3.198, 4.867, 24.426], [8.514, 1.461, 18.878], [1.466, 3.923, 19.008], [1.439, 7.805, 19.602], [8.438, 4.914, 22.472], [4.994, 6.861, 15.588], [8.447, 7.635, 22.664], [8.448, 0.913, 24.05], [4.947, 10.162, 22.467], [8.27, 9.074, 18.8], [8.262, 7.336, 13.502], [5.015, 9.936, 20.171], [-0.251, 0.816, 20.772], [1.449, 6.162, 24.052], [4.694, 1.251, 18.956], [3.041, 2.761, 17.118], [8.437, 10.162, 22.466], [0.174, 0.081, 18.315], [6.696, 4.869, 24.434], [4.947, 4.913, 22.471], [4.95, 0.912, 24.052], [3.528, 6.318, 19.986], [5.077, 5.144, 20.382], [2.628, 9.762, 18.483], [3.198, 2.058, 24.478], [-0.301, 3.498, 22.952], [8.455, 4.625, 20.323], [1.462, 5.846, 19.977], [1.446, 4.909, 22.47], [10.025, 3.488, 20.75], [3.2, 8.747, 22.949], [1.449, 2.383, 22.661], [4.948, 7.634, 22.667], [1.446, 10.158, 22.465], [3.152, 7.868, 18.358], [8.33, 7.655, 20.136], [-0.304, 10.117, 24.418], [-0.301, 7.31, 24.478], [6.686, 3.591, 20.834], [9.89, 8.826, 20.836], [-0.301, 8.746, 22.948], [5.074, 3.874, 18.788], [6.698, 3.503, 22.955], [1.284, 9.877, 20.124], [6.7, 7.311, 24.481], [3.199, 3.498, 22.952], [9.776, 6.148, 19.972], [6.587, 2.339, 19.106], [-0.3, 2.058, 24.477], [8.447, 6.164, 24.055], [4.951, 2.385, 22.666], [3.23, 9.298, 20.877], [8.486, 0.027, 20.38], [4.949, 6.163, 24.056], [8.448, 2.386, 22.664], [-0.303, 4.868, 24.423], [6.623, 0.85, 20.466], [3.251, 7.171, 14.833], [3.47, 3.779, 20.865], [1.448, 7.632, 22.663], [7.994, 3.913, 18.555], [6.698, 8.752, 22.952], [4.898, 3.088, 14.936], [1.101, 3.092, 14.872], [3.139, 3.9, 13.669], [8.491, 10.177, 16.773], [1.37, 4.454, 16.894], [0.087, 2.008, 13.831], [1.983, 5.992, 17.975], [1.641, 2.271, 12.426], [2.639, 8.232, 16.362], [8.554, 3.629, 16.345], [7.237, 8.562, 15.799], [4.076, 0.507, 15.808], [2.574, 5.244, 15.514], [7.535, 5.563, 15.681], [-0.167, 5.209, 16.439], [4.731, 2.043, 16.398], [1.947, 1.397, 19.749], [9.563, 3.166, 12.661], [0.177, 2.754, 17.258], [6.584, 1.914, 17.018], [10.247, 9.202, 15.536], [6.804, 7.01, 14.908], [0.965, 0.229, 14.019], [1.746, 10.553, 16.591]]}, "run_times": ["melt and quench of 2 cells with the learned potential PET-MAD, 64 runs (168 atoms): 2,417 to 5,120 s each on 4 vCPUs (AMD EPYC, Intel Xeon).", "r²SCAN relaxation, 127 runs (168 atoms): 125 to 1,059 s each on 16 vCPUs (AMD EPYC, Intel Xeon).", "HSE06 single point, 4 runs (168 atoms): 414 to 1,059 s each on 16 vCPUs (AMD EPYC, Intel Xeon)."]}